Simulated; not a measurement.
{"formula": "Ni2PaO6", "space_group": "C2/m", "property": "magnetic ground state among collinear orders", "method": {"name": "r²SCAN+U (U = 2.4 eV on Ni)", "program": "dft", "known_error": "On oxides and halides with a U in our tests, it told rightly whether a magnet has a net moment or is an antiferromagnet in 158 of 184, missed measured ordered moments by 0.3 μB on average, and gave an order to 10 of 11 that really have none."}, "notes": ["The moments are spins alone, and a site's is that within a sphere whose radius is about 0.4 of its atom's shortest bond.", "A label such as O1 counts that element's sites, in the structure's order.", "The values with spin–orbit coupling rest on a further run, with no atom moved and the spins started along c. All the others leave it out.", "The polarisation is averaged over about 0.1 eV.", "Few compounds of Pa have been made, so a missing competing phase is likelier than usual."], "caution": "Some of these results are doubtful; see the notes after them.", "structure": {"cell": {"a": 9.49, "b": 3.804, "c": 6.616, "beta": 120.84}, "sites": [["Ni", "4i", 0.1707, 0, 0.581], ["Pa", "2a", 0, 0, 0], ["O", "4i", 0.0313, 0, 0.704], ["O", "4i", 0.2817, 0, 0.4119], ["O", "4i", 0.3501, 0, 0.8825]], "relaxed_in": "r²SCAN+U (U = 2.4 eV on Ni)", "starting_structure": "a calculated one from the Alexandria database"}, "values": {"magnetic_order": "ferromagnetic", "kind_of_order_is_decided_in_this_method": false, "net_moment_μB_per_formula_unit": 1.0, "magnetisation_T": 0.11, "site_moments_μB": {"Ni": 0.74, "O1": -0.06, "O2": -0.14, "O3": -0.07}, "spin_polarisation_at_fermi_level_percent": 100, "whole_band_gap_of_the_insulating_spin_eV": 2.02, "with_spin_orbit": {"sizes_of_spin_moments_μB": {"Ni": 0.74}, "net_spin_moment_μB_per_formula_unit": 1.01}, "without_it_on_the_same_k_points": {"sizes_of_spin_moments_μB": {"Ni": 0.74}, "net_spin_moment_μB_per_formula_unit": 1.0}, "list_of_orders": [{"order": "parallel spins", "energy_meV_per_magnetic_atom": 0}, {"order": "spins opposed in all of the Ni–Ni pairs at 2.84 Å, none at 2.96 Å, none at 3.80 Å and all at 5.29 Å", "energy_meV_per_magnetic_atom": 1.5}, {"order": "spins opposed in all of the Ni–Ni pairs at 2.84 Å, none at 2.96 Å, none at 3.80 Å and none at 5.29 Å", "energy_meV_per_magnetic_atom": 1.5}, {"order": "spins opposed in none of the Ni–Ni pairs at 2.84 Å, none at 2.96 Å, none at 3.80 Å and all at 5.29 Å", "energy_meV_per_magnetic_atom": 2.9}, {"order": "spins opposed in none of the Ni–Ni pairs at 2.84 Å, half at 2.96 Å, all at 3.80 Å and half at 5.29 Å (0.6 μB on Ni)", "energy_meV_per_magnetic_atom": 113}]}, "ground_state": {"method": "r²SCAN+U", "program": "dft", "energy_above_hull_meV_per_atom": 127}, "notes_on_the_results": {"notes": ["By their coarse meshes of k-points, the list's energies can be several meV off.", "The magnetic order is undecided, since the lowest states are too close to rank with confidence. One of them has opposed spins and no net moment, and the values are for another. The pairs that O bridges at over 140° are Ni–O–Ni at 3.80 Å (155°).", "This is the lowest state found from 14 collinear starts. The list's distances and energies, per Ni, are from rougher runs with fewer k-points, on the structure relaxed from parallel spins. With the two compared states relaxed and with the full k-points, the best other state lies 1.2 meV per Ni higher. The list leaves out further states, from +17.1 up.", "The electrons with a U may settle in several states, and this is the lowest that a search found in this cell.", "It is a half-metal, with its gap in the minority spin.", "The crystal comes out as a metal with its U, which suits insulators: a U favours moments, and an order of charges or orbitals that would open a gap can be missed."]}}